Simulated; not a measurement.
{"formula": "K2Cd3SnP4", "space_group": "Cm", "property": "orbital make-up of the electronic states", "method": {"name": "r²SCAN+rVV10, with Löwdin's projections of the states", "program": "our DFT code", "known_error": "In our tests on 61 crystals, our DFT code and VASP agreed within 0.05 eV on a centre and 1 point on a share nine times in ten, but another choice of orbitals often changes a share by 10 to 60% of itself, and typically moves a centre by 0.1 eV, or by 0.3 for an early metal's d and 0.7 for a metal's p."}, "notes": ["Our DFT code projects the states on free atoms' orbitals, made orthogonal by Löwdin's method, and our own script averages over energy, so counts and shares are approximate.", "A shell's centre is the mean energy of the middle 80% of its filled states, over all its element's atoms, and its marks are the means around their 10% and 90% points. Its count includes its share of the bonds, so a formally empty shell has one too.", "In our tests against measurement (in arXiv:1505.05245 and arXiv:2007.11150), r²SCAN put the d states of Zn and Cd 1.6 to 3.2 eV too high.", "Energies are from the Fermi level, and states are counted down to −17 eV. A shell may have gaps between its marks, so its centre is a mean and needn't be a level. Weight in a distant band can pull a mark far out, and the centre too.", "Densities of states are of both spins, and are converged to about 5%, except beside narrow peaks and in dips. Those at the Fermi level are averaged over about 0.1 eV, so beside a steep edge they take in its tail.", "The empty d shell of K isn't projected on, though those of Ca, Sr and Ba are. So the other atoms' figures take in part of that weight, and can read up to about a fifth higher than they would beside one of those three.", "The rest of the states lies in shells that aren't named, such as most elements' outer s, or in no orbital, as between the atoms. Most metals' empty p shells aren't projected on, so their neighbours' counts and shares take in part of that weight.", "These states are calculated without spin–orbit coupling, which would split Sn 5p."], "caution": "The crystal's structure or ground state is in some doubt; see the notes after the results.", "structure": {"cell": {"a": 17.584, "b": 4.295, "c": 7.464, "beta": 115.13}, "sites": [["K", "2a", 0, 0, 0], ["K", "2a", 0.4972, 0, 0.5094], ["Cd", "2a", 0.1683, 0, 0.8271], ["Cd", "2a", 0.2992, 0, 0.6264], ["Cd", "2a", 0.6688, 0, 0.3557], ["Sn", "2a", 0.8097, 0, 0.1613], ["P", "2a", 0.1265, 0, 0.4632], ["P", "2a", 0.3589, 0, 0.0328], ["P", "2a", 0.6495, 0, 0.9918], ["P", "2a", 0.861, 0, 0.5338]], "relaxed_in": "r²SCAN+rVV10", "starting_structure": "a calculated one, made by putting other elements into a structure from the Materials Project or the Crystallography Open Database and relaxing it with the learned potential PET-OMat"}, "values": {"filled_shells": {"K 3p": {"electrons_per_atom": 6.0, "centre_eV": -14.31, "lower_mark_eV": -14.5, "upper_mark_eV": -14.1}, "Cd 4d": {"electrons_per_atom": 10.0, "centre_eV": -8.67, "lower_mark_eV": -9.2, "upper_mark_eV": -8.1}, "Sn 5s": {"electrons_per_atom": 1.3, "centre_eV": -8.36, "lower_mark_eV": -11.8, "upper_mark_eV": -5.8}, "Sn 5p": {"electrons_per_atom": 2.3, "centre_eV": null, "lower_mark_eV": null, "upper_mark_eV": -2.4}, "P 3p": {"electrons_per_atom": 4.4, "centre_eV": -2.32, "lower_mark_eV": -5.5, "upper_mark_eV": -0.8}}, "states_at_the_fermi_level_per_eV_per_atom": 0.031, "mean_states_per_eV_per_atom_in_ranges_from_the_fermi_level": {"−1.5 to 0 eV": 0.48, "−0.3 to 0 eV": 0.094, "0 to 0.3 eV": 0.022, "0 to 1.5 eV": 0.084}, "shares_at_the_fermi_level_percent": {"P 3p": 78, "Sn 5s": 5, "Cd 4d": 4, "Sn 5p": 3, "the rest": 10}, "states_at_the_fermi_level_per_eV_per_atom_of_its_element": {"Cd 4d": 0.004, "Sn 5s": 0.015, "Sn 5p": 0.01, "P 3p": 0.06}}, "ground_state": {"method": "r²SCAN+rVV10", "program": "our DFT code", "energy_above_hull_meV_per_atom": 0, "magnetic_order": "none"}, "notes_on_the_results": {"notes": ["Part of Sn 5p lies far down, among the s bands, which pull its lower mark down to −10.6 eV, and can pull its centre too, which comes out at −5.03 eV, so neither is given as a value.", "Within 1.5 eV of the Fermi level the density of states, per eV and atom and averaged over about 0.1 eV, is highest (0.88) at −1.10 eV. It stays above half of that from −2.18 to −0.73 eV, which reaches beyond those 1.5 eV. Within 1.5 eV of the Fermi level it is lowest (0.018) at +0.05 eV.", "The remaining notes are on the crystal's structure and ground state.", "The ground state's bands, in r²SCAN+rVV10, touch or overlap only slightly, and that functional can close a real gap."]}, "run_times": {"this_property": ["Our DFT code, r²SCAN+rVV10 single point with density of states (10 atoms, 486 k-points, 2,560-point k-mesh for the density of states): 1.8 min on 16 vCPUs (AMD EPYC)."]}}